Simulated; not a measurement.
{"formula": "SrPdIn3", "space_group": "Pnma", "property": "relaxed structure and formation energy", "method": {"name": "r²SCAN", "program": "dft", "known_error": "On alloys and other crystals with few anions or none in our tests, it missed measured formation enthalpies by 0.05 eV per atom and volumes by 1.5% on average. Its competing phases and elements may have used any of our builds. Put on one zero, their energies agreed within 0.13 meV per atom in nine of ten, but about one magnetic run in fifty ended in another state."}, "notes": ["A learned potential took the relaxation's first steps, and DFT finished it. No distortion of lower symmetry was looked for, except any that an order of spins or orbitals brings, so the crystal may be unstable against one.", "The hull is built from a list of measured and predicted phases of these elements, in the same method. Most of those were relaxed by a learned potential and then loosely by DFT, which in a few left the potential's cell as it was.", "In our tests the cohesive energies of 22 transition metals missed by 0.4 eV per atom on average, and a compound carries its elements' errors in proportion.", "The states at the Fermi level are averaged over about 0.1 eV.", "A label such as In1 counts that element's sites, in the structure's order.", "The formation energy is relative to fcc Sr (ferromagnetic in r²SCAN, unlike the real metal; the moments lower that metal by about 8 meV per Sr atom), fcc Pd (ferromagnetic in r²SCAN, unlike the real metal; the moments lower that metal by about 10 meV per Pd atom) and tetragonal In."], "caution": "Some of these results are doubtful; see the notes after them.", "structure": {"cell": {"a": 9.113, "b": 4.559, "c": 12.035}, "sites": [["Sr", "4c", 0.1912, 0.25, 0.0045], ["Pd", "4c", 0.1095, 0.25, 0.3585], ["In", "4c", 0.0576, 0.25, 0.5866], ["In", "4c", 0.3591, 0.25, 0.714], ["In", "4c", 0.3919, 0.25, 0.293]], "relaxed_in": "r²SCAN", "before_relaxation": {"source": "a calculated one from the Alexandria database", "space_group": "Pnma", "cell": {"a": 9.146, "b": 4.608, "c": 12.138}, "sites": [["Sr", "4c", 0.1918, 0.25, 0.0047], ["Pd", "4c", 0.1068, 0.25, 0.3587], ["In", "4c", 0.0592, 0.25, 0.5871], ["In", "4c", 0.3593, 0.25, 0.7128], ["In", "4c", 0.3915, 0.25, 0.2961]]}}, "values": {"formation_energy_eV_per_atom": -0.592, "energy_above_hull_meV_per_atom": 27, "cohesive_energy_eV_per_atom": 3.21, "band_gap_eV": 0.0, "states_at_fermi_level_per_eV_per_atom": 0.37, "unenhanced_sommerfeld_coefficient_mJ_per_K2_per_mol_of_atoms": 0.88, "density_g_per_cm3": 7.15, "volume_Å3_per_atom": 25.0, "magnetic_order": "none", "dimensions_of_bonding": 3, "is_polar": false, "nearest_neighbours_Å": {"Pd–In": 2.69, "Sr–In": 3.38}, "neighbours": {"Sr": "11 In at 3.38 to 4.01 Å, 2 Pd at 3.40 Å and 2 Sr at 4.17 Å [1 more Pd at 4.15 Å]", "Pd": "7 In at 2.69 to 2.88 Å and 2 Sr at 3.40 Å", "In1": "3 Pd (1 at 2.79 and 2 at 2.82 Å), 6 In at 3.01 to 3.40 Å and 3 Sr (2 at 3.38 and 1 at 3.51 Å) [distorted cuboctahedron]", "In2": "2 Pd at 2.88 Å, 6 In at 3.01 to 3.37 Å and 4 Sr (2 at 3.43, 1 at 3.82 and 1 at 4.01 Å)", "In3": "2 Pd at 2.69 Å (154° apart), 6 In (2 at 3.22, 2 at 3.37 and 2 at 3.40 Å) and 4 Sr (2 at 3.50, 1 at 3.66 and 1 at 3.92 Å) [distorted cuboctahedron]"}, "lowest_mixture_of_other_formulas": [{"formula": "SrIn2", "space_group": "P6_3/mmc", "share_of_atoms": 0.4, "formation_energy_eV_per_atom": -0.621, "structure_is_from": "the Materials Project"}, {"formula": "Pd2In3", "space_group": "P-3m1", "share_of_atoms": 0.333, "formation_energy_eV_per_atom": -0.556, "structure_is_from": "the Materials Project"}, {"formula": "SrPdIn2", "space_group": "Cmcm", "share_of_atoms": 0.267, "formation_energy_eV_per_atom": -0.697, "structure_is_from": "the Materials Project"}], "energy_above_that_mixture_meV_per_atom": 27}, "notes_on_the_results": {"notes": ["Learned potentials relaxed some other structures of this formula and put them higher, and DFT didn't calculate them, so one may still be lower. The nearest is in space group Cmcm, and is estimated to lie about 10 meV per atom higher.", "The relaxed crystal is itself among the listed phases, one from Alexandria.", "No moments survive from a start with parallel spins."]}, "run_times": {"relaxation_and_ground_state": ["The learned potential PET-MAD, first guess at the structure, which DFT may not use (20 atoms): 13 s on 4 vCPUs (Intel Xeon).", "r²SCAN single point, 2 runs (20 atoms): 23 s (72 k-points, light settings) and 26 s (24 k-points, spin-polarised) on 4 vCPUs (AMD EPYC).", "r²SCAN single point, 2 runs (20 atoms): 11 s (72 k-points, spin-polarised, light settings) and 16 s (168 k-points) on 16 vCPUs (AMD EPYC).", "r²SCAN relaxation (20 atoms, 72 k-points, 4 steps): 16 s on 16 vCPUs (AMD EPYC).", "r²SCAN single point with band energies (20 atoms, 108 k-points, bands at 102 k-points): 22 s on 16 vCPUs (AMD EPYC).", "Together these used 21 vCPU-minutes."]}}